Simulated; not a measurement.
{"material": "In₀.₃₇₅Ga₀.₆₂₅P/Ge on Ge(110)", "family": "junctions between semiconductors of different families", "design": {"substrate": "Ge", "face": "110", "first": "In0.375Ga0.625P", "second": "Ge"}, "junction": "In₀.₃₇₅Ga₀.₆₂₅P/Ge on Ge(110)", "substrate": "Ge", "face": "110", "method": "VASP. Each layer is strained to the substrate's lattice and relaxed in r²SCAN+rVV10. Its band edges are HSE06's, plus the shift that spin–orbit coupling gives the valence edge in r²SCAN. A superlattice of the two, relaxed in r²SCAN, lines them up. An alloy's conduction edge is the centre of its lowest unfolded valley. Its valence edge comes from the centre of its cell's three top levels, split again by the standard three-band formula, with its parents' calculated splitting under this strain and the cell's own strength of spin–orbit coupling.", "check_against_measurements": {"summary": "Against 14 measured junctions between families, the barrier for holes missed by 0.38 eV on average and by up to 0.75. Ten have germanium or its tin alloy as one side, six of them from one laboratory, and all ten steps came out too large in size. Only two join a III–V to a II–VI, and both came out about 0.2 eV too small. The other two, with silicon and copper chloride, came out 0.6 eV too small, and silicon-rich layers were left out of these rules after that was seen. Ten were measured on (001), where the offset depends on the interface's make-up, and all were calculated on (110). Barriers for electrons missed by 0.34 on average, their changes were no better than predicting none, and the gaps weren't scored.", "properties": {"barrier for holes": {"bar": "missed, with values 0.38 eV off on average against a bar of 0.34, though its error in a change is 0.17 where predicting no change has 0.49", "least_change_taken_as_resolved": "0.65 eV"}}, "failed": {"barrier for electrons": "an error in a change of 0.34 eV, against a bar of 0.17 and 0.33 for predicting no change"}}, "limits": "The atoms are at rest and the interfaces abrupt. Each layer is taken as coherent and uniform, whether or not it could be grown so. This method's gaps are mostly too small, by up to about 0.3 eV in cubic III–V compounds, 0.5 in cubic II–VI ones and 0.9 in ZnO, so it can close a narrow gap that is really open. Real interfaces between families mix and dope each other, which is left out. Against the centre of the top levels in cells of 256 atoms, in r²SCAN without spin–orbit coupling, an alloy's valence edge was mostly within 0.04 eV, but up to 0.12 too low in alloys of very unlike anions, whose highest, partly localised level lay up to 0.18 above it. The small cell also mixes the valleys, so the conduction edge can lie 0.3 eV above the cell's lowest level, and is then uncertain by about 0.1.", "definition": "A barrier is the step in energy that a carrier meets in passing from the first layer into the second, as the mean of the superlattice's two interfaces. For electrons it is the second layer's conduction edge less the first's, and for holes the first layer's valence edge less the second's.", "barriers_eV": {"HSE06": {"electrons": -0.249, "holes": -0.892}, "HSE06 with spin–orbit coupling": {"electrons": -0.249, "holes": -0.976}}, "alignment_as_calculated": "of type I, with both carriers in the second layer, though its smaller barrier is near enough to zero for the method's error to change the type", "first_layer": {"material": "In0.375Ga0.625P", "cell": "one special quasirandom structure of 32 atoms", "unstrained_a_by_Vegards_law_A": 5.604, "mean_strain_in_plane_percent": 0.82, "strain_along_growth_axis_percent": -0.6, "mean_tensile_stress_in_plane_GPa": 1.3, "mean_bond_lengths_A": {"Ga–P": 2.383, "In–P": 2.528}, "band_gap_eV": {"HSE06": 1.953, "HSE06 with spin–orbit coupling": 1.941}, "HSE06_valleys_above_conduction_edge_eV": {"Γ": [0.0], "L": [0.18, 0.18, 0.31, 0.31], "X": [0.28, 0.28, 0.21], "Δ": [0.28, 0.28, 0.23]}, "splitting_of_top_two_valence_bands_from_its_parents_under_this_strain_eV": 0.071, "small_cells_own_highest_level_above_the_valence_edge_eV": 0.045, "structure_before_relaxing": {"cell_A": [[7.99, 0.0, 0.0], [0.0, 11.3, 0.0], [0.0, 0.0, 7.886]], "symbols": ["In", "P", "In", "P", "Ga", "P", "In", "P", "In", "P", "Ga", "P", "In", "P", "Ga", "P", "Ga", "P", "Ga", "P", "Ga", "P", "Ga", "P", "In", "P", "Ga", "P", "Ga", "P", "Ga", "P"], "positions_A": [[0.0, 0.0, 0.986], [0.0, 1.412, 2.957], [1.998, 2.825, 2.957], [1.998, 4.238, 0.986], [0.0, 0.0, 4.929], [0.0, 1.412, 6.901], [1.998, 2.825, 6.901], [1.998, 4.238, 4.929], [0.0, 5.65, 0.986], [0.0, 7.062, 2.957], [1.998, 8.475, 2.957], [1.998, 9.888, 0.986], [0.0, 5.65, 4.929], [0.0, 7.062, 6.901], [1.998, 8.475, 6.901], [1.998, 9.888, 4.929], [3.995, 0.0, 0.986], [3.995, 1.412, 2.957], [5.993, 2.825, 2.957], [5.993, 4.238, 0.986], [3.995, 0.0, 4.929], [3.995, 1.412, 6.901], [5.993, 2.825, 6.901], [5.993, 4.238, 4.929], [3.995, 5.65, 0.986], [3.995, 7.062, 2.957], [5.993, 8.475, 2.957], [5.993, 9.888, 0.986], [3.995, 5.65, 4.929], [3.995, 7.062, 6.901], [5.993, 8.475, 6.901], [5.993, 9.888, 4.929]]}, "structure_after_relaxing": {"cell_A": [[7.99, 0.0, 0.0], [0.0, 11.3, 0.0], [0.0, 0.0, 7.878]], "symbols": ["In", "P", "In", "P", "Ga", "P", "In", "P", "In", "P", "Ga", "P", "In", "P", "Ga", "P", "Ga", "P", "Ga", "P", "Ga", "P", "Ga", "P", "In", "P", "Ga", "P", "Ga", "P", "Ga", "P"], "positions_A": [[-0.027, -0.058, 0.985], [-0.096, 1.392, 3.061], [2.031, 2.764, 2.994], [1.99, 4.245, 0.985], [-0.038, -0.044, 4.923], [-0.096, 1.392, 6.786], [2.031, 2.764, 6.853], [2.104, 4.366, 4.923], [-0.05, 5.695, 0.985], [-0.008, 7.272, 2.954], [2.037, 8.53, 2.987], [2.109, 9.838, 0.985], [-0.042, 5.698, 4.923], [-0.008, 7.272, 6.893], [2.037, 8.53, 6.859], [1.999, 9.944, 4.923], [4.035, -0.068, 0.985], [4.086, 1.278, 2.955], [5.952, 2.755, 2.988], [5.987, 4.058, 0.985], [4.03, -0.057, 4.923], [4.086, 1.278, 6.892], [5.952, 2.755, 6.859], [5.88, 4.178, 4.923], [4.035, 5.689, 0.985], [4.015, 7.155, 3.057], [5.964, 8.521, 2.987], [5.89, 9.787, 0.985], [4.032, 5.701, 4.923], [4.015, 7.155, 6.79], [5.964, 8.521, 6.86], [5.992, 9.893, 4.923]]}}, "second_layer": {"material": "Ge", "cell": "four atoms", "unstrained_a_by_Vegards_law_A": 5.65, "mean_strain_in_plane_percent": 0.0, "strain_along_growth_axis_percent": -0.0, "mean_tensile_stress_in_plane_GPa": -0.1, "mean_bond_lengths_A": {"Ge–Ge": 2.447}, "band_gap_eV": {"HSE06": 0.812, "HSE06 with spin–orbit coupling": 0.716}, "HSE06_valleys_above_conduction_edge_eV": {"L": [-0.0, -0.0, 0.0, 0.0], "Γ": [0.09], "Δ": [0.24, 0.24, 0.24], "X": [0.44, 0.44, 0.44]}, "r2SCAN_splitting_of_top_two_valence_bands_eV": 0.0, "structure_before_relaxing": {"cell_A": [[3.995, 0.0, 0.0], [0.0, 5.65, 0.0], [0.0, 0.0, 3.995]], "symbols": ["Ge", "Ge", "Ge", "Ge"], "positions_A": [[0.0, 0.0, 0.999], [0.0, 1.412, 2.996], [1.998, 2.825, 2.996], [1.998, 4.238, 0.999]]}, "structure_after_relaxing": {"cell_A": [[3.995, 0.0, 0.0], [0.0, 5.65, 0.0], [0.0, 0.0, 3.995]], "symbols": ["Ge", "Ge", "Ge", "Ge"], "positions_A": [[0.0, 0.0, 0.999], [0.0, 1.412, 2.996], [1.998, 2.825, 2.996], [1.998, 4.238, 0.999]]}}, "superlattice_before_relaxing": {"cell_A": [[7.99, 0.0, 0.0], [0.0, 11.3, 0.0], [0.0, 0.0, 31.736]], "symbols": ["In", "P", "In", "P", "Ga", "P", "In", "P", "In", "P", "Ga", "P", "In", "P", "Ga", "P", "Ga", "P", "Ga", "P", "Ga", "P", "Ga", "P", "In", "P", "Ga", "P", "Ga", "P", "Ga", "P", "In", "P", "In", "P", "Ga", "P", "In", "P", "In", "P", "Ga", "P", "In", "P", "Ga", "P", "Ga", "P", "Ga", "P", "Ga", "P", "Ga", "P", "In", "P", "Ga", "P", "Ga", "P", "Ga", "P", "Ge", "Ge", "Ge", "Ge", "Ge", "Ge", "Ge", "Ge", "Ge", "Ge", "Ge", "Ge", "Ge", "Ge", "Ge", "Ge", "Ge", "Ge", "Ge", "Ge", "Ge", "Ge", "Ge", "Ge", "Ge", "Ge", "Ge", "Ge", "Ge", "Ge", "Ge", "Ge", "Ge", "Ge", "Ge", "Ge", "Ge", "Ge", "Ge", "Ge", "Ge", "Ge", "Ge", "Ge", "Ge", "Ge", "Ge", "Ge", "Ge", "Ge", "Ge", "Ge", "Ge", "Ge", "Ge", "Ge", "Ge", "Ge", "Ge", "Ge", "Ge", "Ge", "Ge", "Ge"], "positions_A": [[7.963, 11.242, 0.985], [7.894, 1.392, 3.061], [2.031, 2.764, 2.994], [1.99, 4.245, 0.985], [7.953, 11.256, 4.923], [7.894, 1.392, 6.786], [2.031, 2.764, 6.853], [2.104, 4.366, 4.923], [7.941, 5.695, 0.985], [7.982, 7.272, 2.954], [2.037, 8.53, 2.987], [2.109, 9.838, 0.985], [7.948, 5.698, 4.923], [7.982, 7.272, 6.893], [2.037, 8.53, 6.859], [1.999, 9.944, 4.923], [4.035, 11.232, 0.985], [4.086, 1.278, 2.955], [5.952, 2.755, 2.988], [5.987, 4.058, 0.985], [4.03, 11.243, 4.923], [4.086, 1.278, 6.892], [5.952, 2.755, 6.859], [5.88, 4.178, 4.923], [4.035, 5.689, 0.985], [4.015, 7.155, 3.057], [5.964, 8.521, 2.987], [5.89, 9.787, 0.985], [4.032, 5.701, 4.923], [4.015, 7.155, 6.79], [5.964, 8.521, 6.86], [5.992, 9.893, 4.923], [7.963, 11.242, 8.862], [7.894, 1.392, 10.938], [2.031, 2.764, 10.871], [1.99, 4.245, 8.862], [7.953, 11.256, 12.801], [7.894, 1.392, 14.664], [2.031, 2.764, 14.731], [2.104, 4.366, 12.801], [7.941, 5.695, 8.862], [7.982, 7.272, 10.832], [2.037, 8.53, 10.865], [2.109, 9.838, 8.862], [7.948, 5.698, 12.801], [7.982, 7.272, 14.77], [2.037, 8.53, 14.737], [1.999, 9.944, 12.801], [4.035, 11.232, 8.862], [4.086, 1.278, 10.832], [5.952, 2.755, 10.866], [5.987, 4.058, 8.862], [4.03, 11.243, 12.801], [4.086, 1.278, 14.77], [5.952, 2.755, 14.736], [5.88, 4.178, 12.801], [4.035, 5.689, 8.862], [4.015, 7.155, 10.935], [5.964, 8.521, 10.865], [5.89, 9.787, 8.862], [4.032, 5.701, 12.801], [4.015, 7.155, 14.667], [5.964, 8.521, 14.737], [5.992, 9.893, 12.801], [7.99, 0.0, 16.754], [7.99, 1.412, 18.752], [1.998, 2.825, 18.752], [1.998, 4.238, 16.754], [7.99, 0.0, 20.749], [7.99, 1.412, 22.747], [1.998, 2.825, 22.747], [1.998, 4.238, 20.749], [7.99, 0.0, 24.744], [7.99, 1.412, 26.742], [1.998, 2.825, 26.742], [1.998, 4.238, 24.744], [7.99, 0.0, 28.739], [7.99, 1.412, 30.737], [1.998, 2.825, 30.737], [1.998, 4.238, 28.739], [7.99, 5.65, 16.754], [7.99, 7.062, 18.752], [1.998, 8.475, 18.752], [1.998, 9.888, 16.754], [7.99, 5.65, 20.749], [7.99, 7.062, 22.747], [1.998, 8.475, 22.747], [1.998, 9.888, 20.749], [7.99, 5.65, 24.744], [7.99, 7.062, 26.742], [1.998, 8.475, 26.742], [1.998, 9.888, 24.744], [7.99, 5.65, 28.739], [7.99, 7.062, 30.737], [1.998, 8.475, 30.737], [1.998, 9.888, 28.739], [3.995, 0.0, 16.754], [3.995, 1.412, 18.752], [5.993, 2.825, 18.752], [5.993, 4.238, 16.754], [3.995, 0.0, 20.749], [3.995, 1.412, 22.747], [5.993, 2.825, 22.747], [5.993, 4.238, 20.749], [3.995, 0.0, 24.744], [3.995, 1.412, 26.742], [5.993, 2.825, 26.742], [5.993, 4.238, 24.744], [3.995, 0.0, 28.739], [3.995, 1.412, 30.737], [5.993, 2.825, 30.737], [5.993, 4.238, 28.739], [3.995, 5.65, 16.754], [3.995, 7.062, 18.752], [5.993, 8.475, 18.752], [5.993, 9.888, 16.754], [3.995, 5.65, 20.749], [3.995, 7.062, 22.747], [5.993, 8.475, 22.747], [5.993, 9.888, 20.749], [3.995, 5.65, 24.744], [3.995, 7.062, 26.742], [5.993, 8.475, 26.742], [5.993, 9.888, 24.744], [3.995, 5.65, 28.739], [3.995, 7.062, 30.737], [5.993, 8.475, 30.737], [5.993, 9.888, 28.739]]}, "superlattice_after_relaxing": {"cell_A": [[7.99, 0.0, 0.0], [0.0, 11.3, 0.0], [0.0, 0.0, 31.736]], "symbols": ["In", "P", "In", "P", "Ga", "P", "In", "P", "In", "P", "Ga", "P", "In", "P", "Ga", "P", "Ga", "P", "Ga", "P", "Ga", "P", "Ga", "P", "In", "P", "Ga", "P", "Ga", "P", "Ga", "P", "In", "P", "In", "P", "Ga", "P", "In", "P", "In", "P", "Ga", "P", "In", "P", "Ga", "P", "Ga", "P", "Ga", "P", "Ga", "P", "Ga", "P", "In", "P", "Ga", "P", "Ga", "P", "Ga", "P", "Ge", "Ge", "Ge", "Ge", "Ge", "Ge", "Ge", "Ge", "Ge", "Ge", "Ge", "Ge", "Ge", "Ge", "Ge", "Ge", "Ge", "Ge", "Ge", "Ge", "Ge", "Ge", "Ge", "Ge", "Ge", "Ge", "Ge", "Ge", "Ge", "Ge", "Ge", "Ge", "Ge", "Ge", "Ge", "Ge", "Ge", "Ge", "Ge", "Ge", "Ge", "Ge", "Ge", "Ge", "Ge", "Ge", "Ge", "Ge", "Ge", "Ge", "Ge", "Ge", "Ge", "Ge", "Ge", "Ge", "Ge", "Ge", "Ge", "Ge", "Ge", "Ge", "Ge", "Ge"], "positions_A": [[7.977, 11.205, 1.002], [7.892, 1.266, 3.131], [2.031, 2.62, 2.964], [1.995, 4.086, 0.916], [7.951, 11.123, 4.976], [7.894, 1.267, 6.831], [2.029, 2.648, 6.837], [2.104, 4.243, 4.888], [7.959, 5.59, 0.975], [7.988, 7.145, 2.971], [2.034, 8.398, 3.025], [2.096, 9.762, 1.055], [7.947, 5.574, 4.945], [7.984, 7.137, 6.924], [2.034, 8.399, 6.881], [1.998, 9.816, 4.955], [4.012, 11.183, 1.004], [4.086, 1.144, 3.02], [5.95, 2.612, 3.047], [5.989, 3.99, 1.097], [4.03, 11.108, 4.972], [4.085, 1.158, 6.921], [5.953, 2.631, 6.877], [5.879, 4.062, 4.954], [4.021, 5.593, 1.008], [4.008, 7.031, 3.099], [5.964, 8.393, 2.988], [5.897, 9.741, 1.01], [4.031, 5.582, 4.962], [4.012, 7.025, 6.834], [5.967, 8.387, 6.874], [5.992, 9.758, 4.938], [7.967, 11.121, 8.909], [7.894, 1.266, 10.995], [2.034, 2.633, 10.876], [1.99, 4.113, 8.862], [7.951, 11.116, 12.856], [7.898, 1.285, 14.725], [2.012, 2.729, 14.8], [2.105, 4.244, 12.796], [7.942, 5.568, 8.901], [7.985, 7.151, 10.873], [2.037, 8.41, 10.864], [2.109, 9.714, 8.87], [7.952, 5.565, 12.837], [7.988, 7.112, 14.847], [2.02, 8.431, 14.742], [1.999, 9.808, 12.79], [4.036, 11.104, 8.88], [4.09, 1.145, 10.848], [5.952, 2.626, 10.857], [5.987, 3.935, 8.871], [4.035, 11.106, 12.815], [4.086, 1.258, 14.714], [5.973, 2.719, 14.724], [5.889, 4.063, 12.757], [4.032, 5.562, 8.91], [4.015, 7.038, 10.983], [5.967, 8.399, 10.867], [5.895, 9.664, 8.868], [4.035, 5.575, 12.851], [4.007, 7.033, 14.745], [5.978, 8.424, 14.781], [5.995, 9.747, 12.808], [7.972, 0.046, 16.724], [7.99, 1.544, 18.685], [1.994, 2.972, 18.768], [1.994, 4.374, 16.787], [7.992, 0.134, 20.695], [7.991, 1.539, 22.702], [1.998, 2.949, 22.755], [1.996, 4.357, 20.769], [7.988, 0.127, 24.699], [7.992, 1.545, 26.687], [1.995, 2.962, 26.73], [1.997, 4.374, 24.736], [7.992, 0.139, 28.677], [7.994, 1.495, 30.687], [2.019, 2.864, 30.673], [2.005, 4.368, 28.732], [7.967, 5.754, 16.764], [7.979, 7.195, 18.74], [1.995, 8.607, 18.718], [2.007, 9.946, 16.668], [7.991, 5.773, 20.726], [7.987, 7.197, 22.712], [1.998, 8.608, 22.731], [1.997, 10.014, 20.723], [7.988, 5.782, 24.702], [7.988, 7.178, 26.7], [1.994, 8.596, 26.753], [1.997, 10.013, 24.744], [7.992, 5.784, 28.701], [7.98, 7.187, 30.684], [2.016, 8.566, 30.743], [1.999, 10.028, 28.756], [4.013, 0.053, 16.736], [3.994, 1.556, 18.691], [5.995, 2.968, 18.709], [5.992, 4.282, 16.642], [3.991, 0.137, 20.701], [3.993, 1.536, 22.716], [5.991, 2.949, 22.734], [5.993, 4.358, 20.728], [3.996, 0.128, 24.724], [3.993, 1.551, 26.719], [5.994, 2.96, 26.757], [5.991, 4.366, 24.739], [3.993, 0.141, 28.714], [3.994, 1.412, 30.796], [5.974, 2.861, 30.756], [5.986, 4.368, 28.783], [4.015, 5.748, 16.728], [4.004, 7.198, 18.711], [5.992, 8.611, 18.763], [5.984, 9.919, 16.714], [3.993, 5.77, 20.704], [3.996, 7.193, 22.697], [5.99, 8.612, 22.737], [5.991, 10.03, 20.744], [3.996, 5.783, 24.693], [3.997, 7.19, 26.688], [5.995, 8.598, 26.746], [5.992, 10.013, 24.744], [3.994, 5.784, 28.675], [4.004, 7.153, 30.675], [5.974, 8.573, 30.697], [5.99, 10.042, 28.733]]}, "run_times": ["r²SCAN+rVV10 relaxation of a strained layer in VASP, 2 runs (4 to 32 atoms): 65 to 1,313 s each on 16 vCPUs (AMD EPYC, Intel Xeon).", "r²SCAN and HSE06 levels of a strained layer in VASP, 2 runs (4 to 32 atoms): 246 to 2,221 s each on 16 vCPUs (AMD EPYC, Intel Xeon).", "r²SCAN levels of a strained layer, without and with spin–orbit coupling, in VASP, 2 runs (4 to 32 atoms): 62 to 841 s each on 16 vCPUs (AMD EPYC, Intel Xeon).", "r²SCAN relaxation of the superlattice in VASP (128 atoms): 3,292 s on 60 vCPUs (AMD EPYC)."]}